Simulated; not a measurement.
{"material": "amorphous La₀.₉Be₀.₁O₁.₄₅ on 4H-SiC", "family": "amorphous insulators on GaN and silicon carbide", "design": {"channel": "4H-SiC", "host": "La", "guest": "Be", "share": 0.1, "nitrogen": 0}, "what": "one periodic stack of partly crystallised La₀.₉Be₀.₁O₁.₄₅ and 4H-SiC(0001), with two interfaces", "formula": "Be4La32C120H24O64Si120", "method": "Quenched from the melt with the learned potential PET-MAD, and partly relaxed in r²SCAN with the channel's inner planes held. The barriers use this stack's line-up, HSE06 edges for the channel, and dielectric-dependent PBE0 edges for the vibrating glass. The channel is two mirrored halves, whose backs are capped with hydrogen and face each other across a gap.", "check_against_measurements": {"summary": "Barriers for holes were compared with 18 photoemission values from three groups, mostly of simple oxides on GaN. A change of insulator within one group's values was 0.63 eV off, against 1.03 eV for predicting no change, but among the metal oxides alone it was hardly better than predicting no change. Barriers for electrons failed the same check (1.6 eV off, no better than no change), and oxynitrides, the interface's own dipole and the other properties are unchecked.", "properties": {"barrier for holes": {"bar": "missed, with an error in a change of 0.63 eV, where 0.5 was allowed and predicting no change gives 1.03", "least_change_taken_as_resolved": "0.65 eV"}}, "failed": {"barrier for electrons": "an error in a change of 1.63 eV, against a bar of 0.50 and 1.60 for predicting no change"}}, "known_limit": "Against 12 measured cases on GaN and SiC, ten of this method's conduction edges were within about 0.8 eV, as often high as low. MgO's was about 3 eV too low, and that of an oxide of Al and Ti 1.5 eV too high. So a change in the barrier for electrons between insulators was no better than predicting none.", "caveats": ["By our own rule, a cell is partly crystallised if its cations' strongest Bragg peak is over half a perfect crystal's. Glassy ones have 0.15 to 0.4 of it, and some lie between.", "The hybrid's gaps of these glasses can miss those of real films by about 2 eV either way. Silica's is 9.9 eV against a measured 8.9 (Afanas'ev and Stesmans, 2000), and MgO's barriers on GaN are 2.3 eV for holes and 0.1 for electrons, against a measured 1.2 and 2.8 (Supardan and colleagues, 2019)."], "quench_ps": 13.8, "partly_crystallised": true, "strongest_bragg_peak_of_the_cations": 0.533, "barriers_ev": {"electrons": 0.22, "holes": 1.907}, "r2scan_gap_at_one_k_point_ev": 1.551, "largest_force_left_ev_angstrom": 0.06, "structure_from_learned_potential": {"lattice_angstrom": [[9.228, 5.328, 0.0], [-9.228, 5.328, 0.0], [0.0, 0.0, 46.014]], "sites_fractional": [["Si", 0.0036, 0.5037, 0.5956], ["Si", 0.1643, 0.8346, 0.5969], ["Si", 0.003, 0.0027, 0.5961], ["Si", 0.1659, 0.331, 0.596], ["Si", 0.3358, 0.6705, 0.5966], ["Si", 0.3369, 0.1683, 0.5948], ["Si", 0.5034, 0.5016, 0.5964], ["Si", 0.6707, 0.844, 0.5968], ["Si", 0.5027, 0.0051, 0.5968], ["Si", 0.6675, 0.3339, 0.5935], ["Si", 0.8354, 0.6726, 0.5955], ["Si", 0.8391, 0.1741, 0.5942], ["C", 0.1686, 0.6702, 0.5826], ["C", 0.3335, 0.9993, 0.5826], ["C", 0.1694, 0.1676, 0.5819], ["C", 0.3344, 0.5008, 0.5834], ["C", 0.5016, 0.8377, 0.5827], ["C", 0.5018, 0.3362, 0.581], ["C", 0.6678, 0.6721, 0.583], ["C", 0.838, 0.0059, 0.5821], ["C", 0.6696, 0.1679, 0.5813], ["C", 0.8355, 0.5039, 0.5824], ["C", 0.0012, 0.8368, 0.5819], ["C", 0.0045, 0.3386, 0.5813], ["Si", 0.1671, 0.6675, 0.5412], ["Si", 0.333, 0.9992, 0.5412], ["Si", 0.167, 0.1666, 0.5409], ["Si", 0.3334, 0.4999, 0.5415], ["Si", 0.5002, 0.8342, 0.5414], ["Si", 0.5, 0.334, 0.5405], ["Si", 0.6666, 0.6677, 0.5414], ["Si", 0.834, 0.0007, 0.541], ["Si", 0.6669, 0.1662, 0.5405], ["Si", 0.8338, 0.5009, 0.5409], ["Si", 0.0004, 0.8342, 0.5409], ["Si", 0.001, 0.3344, 0.5405], ["C", 0.1667, 0.5, 0.5273], ["C", 0.3333, 0.8333, 0.5273], ["C", 0.1667, 1.0, 0.5273], ["C", 0.3333, 0.3333, 0.5273], ["C", 0.5, 0.6667, 0.5273], ["C", 0.5, 0.1667, 0.5273], ["C", 0.6667, 0.5, 0.5273], ["C", 0.8333, 0.8333, 0.5273], ["C", 0.6667, 1.0, 0.5273], ["C", 0.8333, 0.3333, 0.5273], ["C", 0.0, 0.6667, 0.5273], ["C", 0.0, 0.1667, 0.5273], ["Si", 0.1667, 0.5, 0.4861], ["Si", 0.3333, 0.8333, 0.4861], ["Si", 0.1667, 1.0, 0.4861], ["Si", 0.3333, 0.3333, 0.4861], ["Si", 0.5, 0.6667, 0.4861], ["Si", 0.5, 0.1667, 0.4861], ["Si", 0.6667, 0.5, 0.4861], ["Si", 0.8333, 0.8333, 0.4861], ["Si", 0.6667, 1.0, 0.4861], ["Si", 0.8333, 0.3333, 0.4861], ["Si", 0.0, 0.6667, 0.4861], ["Si", 0.0, 0.1667, 0.4861], ["C", 0.1667, 0.6667, 0.4724], ["C", 0.3333, 0.0, 0.4724], ["C", 0.1667, 0.1667, 0.4724], ["C", 0.3333, 0.5, 0.4724], ["C", 0.5, 0.8333, 0.4724], ["C", 0.5, 0.3333, 0.4724], ["C", 0.6667, 0.6667, 0.4724], ["C", 0.8333, 0.0, 0.4724], ["C", 0.6667, 0.1667, 0.4724], ["C", 0.8333, 0.5, 0.4724], ["C", 0.0, 0.8333, 0.4724], ["C", 0.0, 0.3333, 0.4724], ["Si", 0.1667, 0.6667, 0.4314], ["Si", 0.3333, 0.0, 0.4314], ["Si", 0.1667, 0.1667, 0.4314], ["Si", 0.3333, 0.5, 0.4314], ["Si", 0.5, 0.8333, 0.4314], ["Si", 0.5, 0.3333, 0.4314], ["Si", 0.6667, 0.6667, 0.4314], ["Si", 0.8333, 0.0, 0.4314], ["Si", 0.6667, 0.1667, 0.4314], ["Si", 0.8333, 0.5, 0.4314], ["Si", 0.0, 0.8333, 0.4314], ["Si", 0.0, 0.3333, 0.4314], ["C", 1.0, 0.5, 0.4178], ["C", 0.1667, 0.8333, 0.4178], ["C", 0.0, 0.0, 0.4178], ["C", 0.1667, 0.3333, 0.4178], ["C", 0.3333, 0.6667, 0.4178], ["C", 0.3333, 0.1667, 0.4178], ["C", 0.5, 0.5, 0.4178], ["C", 0.6667, 0.8333, 0.4178], ["C", 0.5, 1.0, 0.4178], ["C", 0.6667, 0.3333, 0.4178], ["C", 0.8333, 0.6667, 0.4178], ["C", 0.8333, 0.1667, 0.4178], ["Si", 1.0, 0.5, 0.3767], ["Si", 0.1667, 0.8333, 0.3767], ["Si", 0.0, 0.0, 0.3767], ["Si", 0.1667, 0.3333, 0.3767], ["Si", 0.3333, 0.6667, 0.3767], ["Si", 0.3333, 0.1667, 0.3767], ["Si", 0.5, 0.5, 0.3767], ["Si", 0.6667, 0.8333, 0.3767], ["Si", 0.5, 1.0, 0.3767], ["Si", 0.6667, 0.3333, 0.3767], ["Si", 0.8333, 0.6667, 0.3767], ["Si", 0.8333, 0.1667, 0.3767], ["C", 0.1667, 0.6667, 0.363], ["C", 0.3333, 0.0, 0.363], ["C", 0.1667, 0.1667, 0.363], ["C", 0.3333, 0.5, 0.363], ["C", 0.5, 0.8333, 0.363], ["C", 0.5, 0.3333, 0.363], ["C", 0.6667, 0.6667, 0.363], ["C", 0.8333, 0.0, 0.363], ["C", 0.6667, 0.1667, 0.363], ["C", 0.8333, 0.5, 0.363], ["C", 0.0, 0.8333, 0.363], ["C", 0.0, 0.3333, 0.363], ["H", 0.1667, 0.6667, 0.3397], ["H", 0.3333, 0.0, 0.3397], ["H", 0.1667, 0.1667, 0.3397], ["H", 0.3333, 0.5, 0.3397], ["H", 0.5, 0.8333, 0.3397], ["H", 0.5, 0.3333, 0.3397], ["H", 0.6667, 0.6667, 0.3397], ["H", 0.8333, 0.0, 0.3397], ["H", 0.6667, 0.1667, 0.3397], ["H", 0.8333, 0.5, 0.3397], ["H", 0.0, 0.8333, 0.3397], ["H", 0.0, 0.3333, 0.3397], ["Si", 0.9928, 0.4967, 0.999], ["Si", 0.1663, 0.8306, 0.9981], ["Si", 0.9984, 0.0012, 0.9993], ["Si", 0.1625, 0.3344, 0.9986], ["Si", 0.3374, 0.6687, 0.9992], ["Si", 0.3329, 0.1641, 0.9992], ["Si", 0.4994, 0.4994, 0.9981], ["Si", 0.6703, 0.84, 0.0001], ["Si", 0.4987, 0.9993, 0.004], ["Si", 0.6604, 0.3284, 0.001], ["Si", 0.8318, 0.6668, 0.9993], ["Si", 0.8266, 0.1662, 0.0008], ["C", 0.1654, 0.6641, 0.0124], ["C", 0.3293, 0.9973, 0.0139], ["C", 0.1666, 0.1681, 0.0126], ["C", 0.3324, 0.4994, 0.0127], ["C", 0.5009, 0.8334, 0.0145], ["C", 0.4964, 0.3326, 0.0136], ["C", 0.6653, 0.6679, 0.0128], ["C", 0.8347, 0.0033, 0.0144], ["C", 0.6635, 0.1664, 0.0158], ["C", 0.8288, 0.4985, 0.0136], ["C", 0.0003, 0.8335, 0.0128], ["C", 0.9966, 0.333, 0.0134], ["Si", 0.1663, 0.6661, 0.0539], ["Si", 0.3325, 0.9994, 0.0549], ["Si", 0.1668, 0.1672, 0.054], ["Si", 0.3331, 0.4996, 0.054], ["Si", 0.5001, 0.8332, 0.0552], ["Si", 0.4991, 0.3335, 0.0545], ["Si", 0.6663, 0.6666, 0.0541], ["Si", 0.834, 0.0006, 0.0548], ["Si", 0.666, 0.1665, 0.0558], ["Si", 0.8327, 0.4999, 0.0545], ["Si", 0.0002, 0.8334, 0.0541], ["Si", 0.9998, 0.3335, 0.0544], ["C", 0.1667, 0.5, 0.0683], ["C", 0.3333, 0.8333, 0.0683], ["C", 0.1667, 1.0, 0.0683], ["C", 0.3333, 0.3333, 0.0683], ["C", 0.5, 0.6667, 0.0683], ["C", 0.5, 0.1667, 0.0683], ["C", 0.6667, 0.5, 0.0683], ["C", 0.8333, 0.8333, 0.0683], ["C", 0.6667, 1.0, 0.0683], ["C", 0.8333, 0.3333, 0.0683], ["C", 0.0, 0.6667, 0.0683], ["C", 0.0, 0.1667, 0.0683], ["Si", 0.1667, 0.5, 0.1094], ["Si", 0.3333, 0.8333, 0.1094], ["Si", 0.1667, 1.0, 0.1094], ["Si", 0.3333, 0.3333, 0.1094], ["Si", 0.5, 0.6667, 0.1094], ["Si", 0.5, 0.1667, 0.1094], ["Si", 0.6667, 0.5, 0.1094], ["Si", 0.8333, 0.8333, 0.1094], ["Si", 0.6667, 1.0, 0.1094], ["Si", 0.8333, 0.3333, 0.1094], ["Si", 0.0, 0.6667, 0.1094], ["Si", 0.0, 0.1667, 0.1094], ["C", 0.1667, 0.6667, 0.1231], ["C", 0.3333, 0.0, 0.1231], ["C", 0.1667, 0.1667, 0.1231], ["C", 0.3333, 0.5, 0.1231], ["C", 0.5, 0.8333, 0.1231], ["C", 0.5, 0.3333, 0.1231], ["C", 0.6667, 0.6667, 0.1231], ["C", 0.8333, 0.0, 0.1231], ["C", 0.6667, 0.1667, 0.1231], ["C", 0.8333, 0.5, 0.1231], ["C", 0.0, 0.8333, 0.1231], ["C", 0.0, 0.3333, 0.1231], ["Si", 0.1667, 0.6667, 0.1642], ["Si", 0.3333, 0.0, 0.1642], ["Si", 0.1667, 0.1667, 0.1642], ["Si", 0.3333, 0.5, 0.1642], ["Si", 0.5, 0.8333, 0.1642], ["Si", 0.5, 0.3333, 0.1642], ["Si", 0.6667, 0.6667, 0.1642], ["Si", 0.8333, 0.0, 0.1642], ["Si", 0.6667, 0.1667, 0.1642], ["Si", 0.8333, 0.5, 0.1642], ["Si", 0.0, 0.8333, 0.1642], ["Si", 0.0, 0.3333, 0.1642], ["C", 1.0, 0.5, 0.1777], ["C", 0.1667, 0.8333, 0.1777], ["C", 0.0, 0.0, 0.1777], ["C", 0.1667, 0.3333, 0.1777], ["C", 0.3333, 0.6667, 0.1777], ["C", 0.3333, 0.1667, 0.1777], ["C", 0.5, 0.5, 0.1777], ["C", 0.6667, 0.8333, 0.1777], ["C", 0.5, 1.0, 0.1777], ["C", 0.6667, 0.3333, 0.1777], ["C", 0.8333, 0.6667, 0.1777], ["C", 0.8333, 0.1667, 0.1777], ["Si", 1.0, 0.5, 0.2189], ["Si", 0.1667, 0.8333, 0.2189], ["Si", 0.0, 0.0, 0.2189], ["Si", 0.1667, 0.3333, 0.2189], ["Si", 0.3333, 0.6667, 0.2189], ["Si", 0.3333, 0.1667, 0.2189], ["Si", 0.5, 0.5, 0.2189], ["Si", 0.6667, 0.8333, 0.2189], ["Si", 0.5, 1.0, 0.2189], ["Si", 0.6667, 0.3333, 0.2189], ["Si", 0.8333, 0.6667, 0.2189], ["Si", 0.8333, 0.1667, 0.2189], ["C", 0.1667, 0.6667, 0.2326], ["C", 0.3333, 0.0, 0.2326], ["C", 0.1667, 0.1667, 0.2326], ["C", 0.3333, 0.5, 0.2326], ["C", 0.5, 0.8333, 0.2326], ["C", 0.5, 0.3333, 0.2326], ["C", 0.6667, 0.6667, 0.2326], ["C", 0.8333, 0.0, 0.2326], ["C", 0.6667, 0.1667, 0.2326], ["C", 0.8333, 0.5, 0.2326], ["C", 0.0, 0.8333, 0.2326], ["C", 0.0, 0.3333, 0.2326], ["H", 0.1667, 0.6667, 0.2558], ["H", 0.3333, 0.0, 0.2558], ["H", 0.1667, 0.1667, 0.2558], ["H", 0.3333, 0.5, 0.2558], ["H", 0.5, 0.8333, 0.2558], ["H", 0.5, 0.3333, 0.2558], ["H", 0.6667, 0.6667, 0.2558], ["H", 0.8333, 0.0, 0.2558], ["H", 0.6667, 0.1667, 0.2558], ["H", 0.8333, 0.5, 0.2558], ["H", 0.0, 0.8333, 0.2558], ["H", 0.0, 0.3333, 0.2558], ["La", 0.0132, 0.845, 0.9302], ["O", 0.7452, 0.4412, 0.8496], ["O", 0.976, 0.7812, 0.6815], ["La", 0.7511, 0.6821, 0.8594], ["O", 0.0774, 0.0934, 0.8096], ["La", 0.482, 0.2057, 0.7254], ["La", 0.17, 0.5652, 0.9317], ["O", 0.718, 0.857, 0.7015], ["O", 0.6465, 0.3074, 0.966], ["O", 0.7608, 0.6456, 0.7839], ["O", 0.3606, 0.5267, 0.9091], ["O", 0.131, 0.5578, 0.7391], ["O", 0.6553, 0.3172, 0.6287], ["La", 0.6962, 0.0664, 0.6709], ["O", 0.0616, 0.3353, 0.899], ["O", 0.5686, 0.5143, 0.6934], ["La", 0.022, 0.0729, 0.8615], ["O", 0.0017, 0.4961, 0.6315], ["La", 0.3189, 0.5103, 0.8597], ["O", 0.1392, 0.8241, 0.6326], ["La", 0.5735, 0.7043, 0.9295], ["O", 0.8034, 0.8759, 0.8224], ["O", 0.3162, 0.5381, 0.8048], ["O", 0.0107, 0.8413, 0.8552], ["O", 0.9778, 0.4909, 0.9637], ["Be", 0.924, 0.351, 0.6475], ["O", 0.0267, 0.6351, 0.9031], ["O", 0.2662, 0.2254, 0.7137], ["O", 0.1194, 0.0713, 0.9077], ["O", 0.9164, 0.9122, 0.7518], ["La", 0.3266, 0.3168, 0.6657], ["La", 0.9978, 0.9913, 0.7049], ["O", 0.5282, 0.4748, 0.8269], ["O", 0.1317, 0.5624, 0.8472], ["O", 0.4553, 0.2306, 0.7823], ["O", 0.6751, 0.869, 0.6318], ["O", 0.8005, 0.1641, 0.9664], ["O", 0.5212, 0.2215, 0.6761], ["La", 0.7674, 0.4675, 0.9309], ["La", 0.286, 0.3004, 0.7991], ["O", 0.5014, 0.4968, 0.9626], ["La", 0.691, 0.415, 0.7954], ["O", 0.7362, 0.6411, 0.9071], ["La", 0.3022, 0.2937, 0.9296], ["La", 0.1969, 0.7978, 0.8623], ["O", 0.3394, 0.1526, 0.964], ["O", 0.4435, 0.8398, 0.6864], ["La", 0.5739, 0.707, 0.8016], ["La", 0.5384, 0.8838, 0.7337], ["O", 0.1443, 0.3007, 0.6314], ["La", 0.4939, 0.2699, 0.8605], ["Be", 0.5011, 0.1745, 0.643], ["O", 0.5099, 0.498, 0.6321], ["La", 0.4049, 0.99, 0.7945], ["O", 0.5113, 0.6464, 0.7501], ["La", 0.8899, 0.3578, 0.7298], ["La", 0.5385, 0.6927, 0.6657], ["La", 0.9113, 0.3744, 0.8679], ["La", 0.7363, 0.4836, 0.6655], ["Be", 0.9913, 0.805, 0.6476], ["O", 0.3586, 0.6808, 0.9642], ["O", 0.9645, 0.1442, 0.6773], ["O", 0.5965, 0.9405, 0.7873], ["O", 0.8632, 0.1668, 0.8419], ["O", 0.9935, 0.0033, 0.964], ["O", 0.1769, 0.7944, 0.807], ["O", 0.8455, 0.6851, 0.6313], ["O", 0.5377, 0.7252, 0.8556], ["O", 0.7206, 0.1866, 0.9024], ["La", 0.912, 0.132, 0.9294], ["O", 0.1729, 0.831, 0.9627], ["O", 0.8636, 0.1956, 0.6305], ["La", 0.6236, 0.9733, 0.8679], ["O", 0.3866, 0.9767, 0.7446], ["O", 0.5119, 0.0335, 0.6321], ["O", 0.2884, 0.5187, 0.6847], ["O", 0.2708, 0.2697, 0.8533], ["La", 0.8736, 0.1181, 0.7929], ["La", 0.1179, 0.5497, 0.7917], ["O", 0.8714, 0.3542, 0.7859], ["O", 0.4359, 0.0361, 0.8454], ["O", 0.5038, 0.2774, 0.9096], ["O", 0.7211, 0.4296, 0.7379], ["O", 0.7949, 0.9371, 0.8939], ["O", 0.6773, 0.86, 0.9653], ["O", 0.4228, 0.886, 0.9017], ["O", 0.357, 0.1731, 0.6302], ["Be", 0.0001, 0.1517, 0.6442], ["O", 0.0031, 0.0077, 0.6321], ["La", 0.2116, 0.6937, 0.6702], ["La", 0.2798, 0.4562, 0.7317], ["La", 0.7243, 0.6642, 0.732], ["O", 0.8648, 0.3558, 0.6776], ["O", 0.8332, 0.6656, 0.9639], ["O", 0.6899, 0.1285, 0.7219], ["La", 0.5067, 0.0807, 0.9356], ["La", 0.9851, 0.8545, 0.796], ["O", 0.3379, 0.676, 0.632], ["O", 0.1531, 0.337, 0.963], ["O", 0.1003, 0.3059, 0.7688]]}, "structure_after_r2scan": {"lattice_angstrom": [[9.228, 5.328, 0.0], [-9.228, 5.328, 0.0], [0.0, 0.0, 46.014]], "sites_fractional": [["Si", 0.0024, 0.5012, 0.5954], ["Si", 0.1643, 0.8319, 0.5964], ["Si", 0.0022, 0.0023, 0.5963], ["Si", 0.1669, 0.3319, 0.595], ["Si", 0.3357, 0.6682, 0.5962], ["Si", 0.3355, 0.1666, 0.5947], ["Si", 0.5013, 0.4987, 0.5961], ["Si", 0.6694, 0.8424, 0.5965], ["Si", 0.5004, 0.0021, 0.5955], ["Si", 0.6659, 0.3313, 0.5933], ["Si", 0.8341, 0.6698, 0.5953], ["Si", 0.8395, 0.1714, 0.5942], ["C", 0.1681, 0.6678, 0.5825], ["C", 0.3318, 0.998, 0.5821], ["C", 0.169, 0.1668, 0.5817], ["C", 0.3344, 0.5001, 0.5827], ["C", 0.5007, 0.8357, 0.5823], ["C", 0.5008, 0.334, 0.5809], ["C", 0.6669, 0.6703, 0.5832], ["C", 0.8369, 0.0036, 0.5819], ["C", 0.6698, 0.1663, 0.5813], ["C", 0.8344, 0.5016, 0.5823], ["C", 0.0006, 0.8353, 0.5822], ["C", 0.0032, 0.3367, 0.581], ["Si", 0.167, 0.6669, 0.5412], ["Si", 0.3325, 0.9989, 0.541], ["Si", 0.1671, 0.1664, 0.5409], ["Si", 0.3335, 0.4998, 0.5413], ["Si", 0.5, 0.8338, 0.5412], ["Si", 0.4997, 0.3336, 0.5405], ["Si", 0.6665, 0.6674, 0.5415], ["Si", 0.8339, 0.0004, 0.5409], ["Si", 0.6673, 0.166, 0.5405], ["Si", 0.8336, 0.5004, 0.5409], ["Si", 0.0003, 0.8341, 0.5411], ["Si", 0.0006, 0.334, 0.5405], ["C", 0.1667, 0.5, 0.5273], ["C", 0.3333, 0.8333, 0.5273], ["C", 0.1667, 1.0, 0.5273], ["C", 0.3333, 0.3333, 0.5273], ["C", 0.5, 0.6667, 0.5273], ["C", 0.5, 0.1667, 0.5273], ["C", 0.6667, 0.5, 0.5273], ["C", 0.8333, 0.8333, 0.5273], ["C", 0.6667, 1.0, 0.5273], ["C", 0.8333, 0.3333, 0.5273], ["C", 0.0, 0.6667, 0.5273], ["C", 0.0, 0.1667, 0.5273], ["Si", 0.1667, 0.5, 0.4861], ["Si", 0.3333, 0.8333, 0.4861], ["Si", 0.1667, 1.0, 0.4861], ["Si", 0.3333, 0.3333, 0.4861], ["Si", 0.5, 0.6667, 0.4861], ["Si", 0.5, 0.1667, 0.4861], ["Si", 0.6667, 0.5, 0.4861], ["Si", 0.8333, 0.8333, 0.4861], ["Si", 0.6667, 1.0, 0.4861], ["Si", 0.8333, 0.3333, 0.4861], ["Si", 0.0, 0.6667, 0.4861], ["Si", 0.0, 0.1667, 0.4861], ["C", 0.1667, 0.6667, 0.4724], ["C", 0.3333, 0.0, 0.4724], ["C", 0.1667, 0.1667, 0.4724], ["C", 0.3333, 0.5, 0.4724], ["C", 0.5, 0.8333, 0.4724], ["C", 0.5, 0.3333, 0.4724], ["C", 0.6667, 0.6667, 0.4724], ["C", 0.8333, 0.0, 0.4724], ["C", 0.6667, 0.1667, 0.4724], ["C", 0.8333, 0.5, 0.4724], ["C", 0.0, 0.8333, 0.4724], ["C", 0.0, 0.3333, 0.4724], ["Si", 0.1667, 0.6667, 0.4314], ["Si", 0.3333, 0.0, 0.4314], ["Si", 0.1667, 0.1667, 0.4314], ["Si", 0.3333, 0.5, 0.4314], ["Si", 0.5, 0.8333, 0.4314], ["Si", 0.5, 0.3333, 0.4314], ["Si", 0.6667, 0.6667, 0.4314], ["Si", 0.8333, 0.0, 0.4314], ["Si", 0.6667, 0.1667, 0.4314], ["Si", 0.8333, 0.5, 0.4314], ["Si", 0.0, 0.8333, 0.4314], ["Si", 0.0, 0.3333, 0.4314], ["C", 1.0, 0.5, 0.4178], ["C", 0.1667, 0.8333, 0.4178], ["C", 0.0, 0.0, 0.4178], ["C", 0.1667, 0.3333, 0.4178], ["C", 0.3333, 0.6667, 0.4178], ["C", 0.3333, 0.1667, 0.4178], ["C", 0.5, 0.5, 0.4178], ["C", 0.6667, 0.8333, 0.4178], ["C", 0.5, 1.0, 0.4178], ["C", 0.6667, 0.3333, 0.4178], ["C", 0.8333, 0.6667, 0.4178], ["C", 0.8333, 0.1667, 0.4178], ["Si", 1.0, 0.5, 0.3767], ["Si", 0.1667, 0.8333, 0.3767], ["Si", 0.0, 0.0, 0.3767], ["Si", 0.1667, 0.3333, 0.3767], ["Si", 0.3333, 0.6667, 0.3767], ["Si", 0.3333, 0.1667, 0.3767], ["Si", 0.5, 0.5, 0.3767], ["Si", 0.6667, 0.8333, 0.3767], ["Si", 0.5, 1.0, 0.3767], ["Si", 0.6667, 0.3333, 0.3767], ["Si", 0.8333, 0.6667, 0.3767], ["Si", 0.8333, 0.1667, 0.3767], ["C", 0.1667, 0.6667, 0.363], ["C", 0.3333, 0.0, 0.363], ["C", 0.1667, 0.1667, 0.363], ["C", 0.3333, 0.5, 0.363], ["C", 0.5, 0.8333, 0.363], ["C", 0.5, 0.3333, 0.363], ["C", 0.6667, 0.6667, 0.363], ["C", 0.8333, 0.0, 0.363], ["C", 0.6667, 0.1667, 0.363], ["C", 0.8333, 0.5, 0.363], ["C", 0.0, 0.8333, 0.363], ["C", 0.0, 0.3333, 0.363], ["H", 0.1667, 0.6667, 0.3397], ["H", 0.3333, 0.0, 0.3397], ["H", 0.1667, 0.1667, 0.3397], ["H", 0.3333, 0.5, 0.3397], ["H", 0.5, 0.8333, 0.3397], ["H", 0.5, 0.3333, 0.3397], ["H", 0.6667, 0.6667, 0.3397], ["H", 0.8333, 0.0, 0.3397], ["H", 0.6667, 0.1667, 0.3397], ["H", 0.8333, 0.5, 0.3397], ["H", 0.0, 0.8333, 0.3397], ["H", 0.0, 0.3333, 0.3397], ["Si", 0.9943, 0.4956, 0.9991], ["Si", 0.1657, 0.8276, 0.9981], ["Si", 0.9989, 0.9983, 0.9991], ["Si", 0.1628, 0.3319, 0.9988], ["Si", 0.3357, 0.6656, 0.9994], ["Si", 0.3337, 0.1641, 0.9994], ["Si", 0.4976, 0.4963, 0.9988], ["Si", 0.6708, 0.8398, 0.9997], ["Si", 0.4985, 0.9973, 0.01], ["Si", 0.66, 0.3285, 0.001], ["Si", 0.8304, 0.6645, 0.9988], ["Si", 0.8282, 0.1649, 0.0007], ["C", 0.1656, 0.6629, 0.0125], ["C", 0.3299, 0.9958, 0.0138], ["C", 0.1666, 0.1656, 0.0125], ["C", 0.3317, 0.4976, 0.013], ["C", 0.5005, 0.8315, 0.0145], ["C", 0.4967, 0.3312, 0.014], ["C", 0.6647, 0.6671, 0.0124], ["C", 0.8351, 0.0018, 0.0141], ["C", 0.6639, 0.1653, 0.0156], ["C", 0.8293, 0.4973, 0.0132], ["C", 0.9999, 0.8309, 0.0125], ["C", 0.9968, 0.3314, 0.0134], ["Si", 0.1656, 0.6651, 0.0539], ["Si", 0.3316, 0.9992, 0.0556], ["Si", 0.1668, 0.1672, 0.0539], ["Si", 0.3324, 0.4989, 0.0541], ["Si", 0.5001, 0.8319, 0.0559], ["Si", 0.4991, 0.3337, 0.0546], ["Si", 0.6667, 0.6668, 0.0539], ["Si", 0.8345, 0.0003, 0.0546], ["Si", 0.6671, 0.1672, 0.0563], ["Si", 0.8326, 0.5, 0.0543], ["Si", 0.9996, 0.8323, 0.0539], ["Si", 0.0001, 0.3331, 0.0543], ["C", 0.1667, 0.5, 0.0683], ["C", 0.3333, 0.8333, 0.0683], ["C", 0.1667, 1.0, 0.0683], ["C", 0.3333, 0.3333, 0.0683], ["C", 0.5, 0.6667, 0.0683], ["C", 0.5, 0.1667, 0.0683], ["C", 0.6667, 0.5, 0.0683], ["C", 0.8333, 0.8333, 0.0683], ["C", 0.6667, 1.0, 0.0683], ["C", 0.8333, 0.3333, 0.0683], ["C", 0.0, 0.6667, 0.0683], ["C", 0.0, 0.1667, 0.0683], ["Si", 0.1667, 0.5, 0.1094], ["Si", 0.3333, 0.8333, 0.1094], ["Si", 0.1667, 1.0, 0.1094], ["Si", 0.3333, 0.3333, 0.1094], ["Si", 0.5, 0.6667, 0.1094], ["Si", 0.5, 0.1667, 0.1094], ["Si", 0.6667, 0.5, 0.1094], ["Si", 0.8333, 0.8333, 0.1094], ["Si", 0.6667, 1.0, 0.1094], ["Si", 0.8333, 0.3333, 0.1094], ["Si", 0.0, 0.6667, 0.1094], ["Si", 0.0, 0.1667, 0.1094], ["C", 0.1667, 0.6667, 0.1231], ["C", 0.3333, 0.0, 0.1231], ["C", 0.1667, 0.1667, 0.1231], ["C", 0.3333, 0.5, 0.1231], ["C", 0.5, 0.8333, 0.1231], ["C", 0.5, 0.3333, 0.1231], ["C", 0.6667, 0.6667, 0.1231], ["C", 0.8333, 0.0, 0.1231], ["C", 0.6667, 0.1667, 0.1231], ["C", 0.8333, 0.5, 0.1231], ["C", 0.0, 0.8333, 0.1231], ["C", 0.0, 0.3333, 0.1231], ["Si", 0.1667, 0.6667, 0.1642], ["Si", 0.3333, 0.0, 0.1642], ["Si", 0.1667, 0.1667, 0.1642], ["Si", 0.3333, 0.5, 0.1642], ["Si", 0.5, 0.8333, 0.1642], ["Si", 0.5, 0.3333, 0.1642], ["Si", 0.6667, 0.6667, 0.1642], ["Si", 0.8333, 0.0, 0.1642], ["Si", 0.6667, 0.1667, 0.1642], ["Si", 0.8333, 0.5, 0.1642], ["Si", 0.0, 0.8333, 0.1642], ["Si", 0.0, 0.3333, 0.1642], ["C", 1.0, 0.5, 0.1777], ["C", 0.1667, 0.8333, 0.1777], ["C", 0.0, 0.0, 0.1777], ["C", 0.1667, 0.3333, 0.1777], ["C", 0.3333, 0.6667, 0.1777], ["C", 0.3333, 0.1667, 0.1777], ["C", 0.5, 0.5, 0.1777], ["C", 0.6667, 0.8333, 0.1777], ["C", 0.5, 1.0, 0.1777], ["C", 0.6667, 0.3333, 0.1777], ["C", 0.8333, 0.6667, 0.1777], ["C", 0.8333, 0.1667, 0.1777], ["Si", 1.0, 0.5, 0.2189], ["Si", 0.1667, 0.8333, 0.2189], ["Si", 0.0, 0.0, 0.2189], ["Si", 0.1667, 0.3333, 0.2189], ["Si", 0.3333, 0.6667, 0.2189], ["Si", 0.3333, 0.1667, 0.2189], ["Si", 0.5, 0.5, 0.2189], ["Si", 0.6667, 0.8333, 0.2189], ["Si", 0.5, 1.0, 0.2189], ["Si", 0.6667, 0.3333, 0.2189], ["Si", 0.8333, 0.6667, 0.2189], ["Si", 0.8333, 0.1667, 0.2189], ["C", 0.1667, 0.6667, 0.2326], ["C", 0.3333, 0.0, 0.2326], ["C", 0.1667, 0.1667, 0.2326], ["C", 0.3333, 0.5, 0.2326], ["C", 0.5, 0.8333, 0.2326], ["C", 0.5, 0.3333, 0.2326], ["C", 0.6667, 0.6667, 0.2326], ["C", 0.8333, 0.0, 0.2326], ["C", 0.6667, 0.1667, 0.2326], ["C", 0.8333, 0.5, 0.2326], ["C", 0.0, 0.8333, 0.2326], ["C", 0.0, 0.3333, 0.2326], ["H", 0.1667, 0.6667, 0.2558], ["H", 0.3333, 0.0, 0.2558], ["H", 0.1667, 0.1667, 0.2558], ["H", 0.3333, 0.5, 0.2558], ["H", 0.5, 0.8333, 0.2558], ["H", 0.5, 0.3333, 0.2558], ["H", 0.6667, 0.6667, 0.2558], ["H", 0.8333, 0.0, 0.2558], ["H", 0.6667, 0.1667, 0.2558], ["H", 0.8333, 0.5, 0.2558], ["H", 0.0, 0.8333, 0.2558], ["H", 0.0, 0.3333, 0.2558], ["La", 0.0159, 0.8345, 0.9298], ["O", 0.7533, 0.4264, 0.8498], ["O", 0.9804, 0.7435, 0.6808], ["La", 0.7604, 0.6663, 0.8588], ["O", 0.0868, 0.0786, 0.8091], ["La", 0.4877, 0.1946, 0.7251], ["La", 0.1793, 0.5544, 0.9316], ["O", 0.7331, 0.8439, 0.7005], ["O", 0.6452, 0.3036, 0.9662], ["O", 0.7716, 0.6314, 0.7844], ["O", 0.3731, 0.5218, 0.9087], ["O", 0.1358, 0.5446, 0.7395], ["O", 0.6508, 0.3102, 0.6286], ["La", 0.6763, 0.0643, 0.6683], ["O", 0.0668, 0.3207, 0.9005], ["O", 0.5774, 0.5039, 0.6931], ["La", 0.0302, 0.0584, 0.8615], ["O", 0.9992, 0.4919, 0.6315], ["La", 0.3342, 0.5005, 0.859], ["O", 0.142, 0.8154, 0.6323], ["La", 0.5882, 0.688, 0.9313], ["O", 0.815, 0.8644, 0.8219], ["O", 0.326, 0.5255, 0.8029], ["O", 0.019, 0.8274, 0.8569], ["O", 0.9842, 0.492, 0.9635], ["Be", 0.9326, 0.3464, 0.6475], ["O", 0.0327, 0.6167, 0.9026], ["O", 0.285, 0.2281, 0.7151], ["O", 0.1258, 0.0584, 0.9079], ["O", 0.9387, 0.8861, 0.7482], ["La", 0.3136, 0.3083, 0.6658], ["La", 0.9939, 0.9716, 0.7004], ["O", 0.5369, 0.4661, 0.8279], ["O", 0.144, 0.5486, 0.8472], ["O", 0.4622, 0.2153, 0.7829], ["O", 0.6721, 0.8669, 0.6316], ["O", 0.7991, 0.1634, 0.9663], ["O", 0.5277, 0.1969, 0.6759], ["La", 0.7796, 0.4532, 0.931], ["La", 0.2919, 0.285, 0.7986], ["O", 0.4959, 0.4871, 0.9633], ["La", 0.6981, 0.3992, 0.7953], ["O", 0.7385, 0.6175, 0.9062], ["La", 0.3022, 0.2835, 0.9296], ["La", 0.206, 0.7843, 0.8624], ["O", 0.3412, 0.1479, 0.9644], ["O", 0.456, 0.8379, 0.6855], ["La", 0.5845, 0.6963, 0.801], ["La", 0.5531, 0.8742, 0.7327], ["O", 0.1477, 0.309, 0.6305], ["La", 0.5019, 0.2555, 0.8608], ["Be", 0.4958, 0.1677, 0.6421], ["O", 0.5027, 0.4907, 0.6318], ["La", 0.4147, 0.9746, 0.7936], ["O", 0.5259, 0.6379, 0.7497], ["La", 0.8998, 0.3423, 0.7289], ["La", 0.5473, 0.6853, 0.665], ["La", 0.9233, 0.3649, 0.8681], ["La", 0.7415, 0.4723, 0.6657], ["Be", 0.9924, 0.7674, 0.6475], ["O", 0.3605, 0.6802, 0.9646], ["O", 0.0156, 0.1669, 0.678], ["O", 0.6107, 0.9305, 0.786], ["O", 0.871, 0.1526, 0.8432], ["O", 0.9936, 0.9957, 0.9637], ["O", 0.1848, 0.7812, 0.8069], ["O", 0.8441, 0.6754, 0.6312], ["O", 0.5442, 0.7199, 0.8543], ["O", 0.7234, 0.1772, 0.9028], ["La", 0.9092, 0.1177, 0.9305], ["O", 0.1771, 0.8308, 0.9628], ["O", 0.8674, 0.1912, 0.631], ["La", 0.6311, 0.963, 0.8685], ["O", 0.3997, 0.9651, 0.7443], ["O", 0.5038, 0.0264, 0.6309], ["O", 0.2982, 0.5162, 0.6857], ["O", 0.2779, 0.2554, 0.853], ["La", 0.8796, 0.1081, 0.7939], ["La", 0.1235, 0.5337, 0.7916], ["O", 0.8764, 0.3381, 0.7874], ["O", 0.4556, 0.0292, 0.844], ["O", 0.5012, 0.2591, 0.9098], ["O", 0.728, 0.4115, 0.738], ["O", 0.7975, 0.9206, 0.8959], ["O", 0.6732, 0.8627, 0.9649], ["O", 0.4177, 0.8851, 0.9008], ["O", 0.3539, 0.1695, 0.6303], ["Be", 0.0095, 0.1584, 0.644], ["O", 0.0036, 0.0149, 0.6319], ["La", 0.216, 0.6854, 0.6699], ["La", 0.2907, 0.4487, 0.7326], ["La", 0.7372, 0.6484, 0.7318], ["O", 0.871, 0.3474, 0.6776], ["O", 0.8276, 0.6607, 0.9631], ["O", 0.7003, 0.1151, 0.7205], ["La", 0.5065, 0.0722, 0.9352], ["La", 0.9955, 0.8419, 0.7945], ["O", 0.34, 0.6707, 0.6315], ["O", 0.155, 0.3325, 0.9631], ["O", 0.1033, 0.2921, 0.7693]]}, "definitions": "The barrier for holes is the channel's valence edge less the insulator's, and that for electrons is the insulator's conduction edge less the channel's. By our own rule, the glass's valence edge passes over one filled level for every 20 anions, which in oxides usually puts it 0.2 to 0.7 eV under the highest, and with nitrogen can put it further. Its conduction edge passes over up to as many empty levels that are spread over fewer than ten atoms.", "run_times": ["r²SCAN and HSE06 on the channel's crystal (8 atoms): 8 s on 16 vCPUs (Intel Xeon).", "melt, quench and vibrations of the glass with PET-MAD, 6 runs (93 atoms): 639 to 1,946 s each on 4 vCPUs (AMD EPYC, Intel Xeon).", "r²SCAN relaxation of the glass in the DFT code, 6 runs (93 atoms): 213 to 962 s each on 16 vCPUs (AMD EPYC).", "levels of the glass in the DFT code, once with HSE06 and twice with dielectric-dependent PBE0, 6 runs (93 atoms): 287 to 859 s each on 16 vCPUs (AMD EPYC, Intel Xeon).", "melt and quench of the insulator on the channel with PET-MAD, 10 runs (268 atoms): 669 to 3,653 s each on 16 vCPUs (AMD EPYC, Intel Xeon).", "r²SCAN relaxation of the stack in the DFT code, 10 runs (364 atoms): 246 to 548 s each on 16 vCPUs (AMD EPYC, Intel Xeon)."]}